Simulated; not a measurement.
{"formula": "MgCd2PuO6", "space_group": "R3", "property": "relaxed structure and formation energy", "method": {"name": "r²SCAN", "program": "dft", "known_error": "On compounds of Pa to Cm in our tests, with or without rVV10, it missed over 50 measured formation enthalpies by 0.07 to 0.08 eV per atom and 147 volumes by 2.2% on average."}, "notes": ["A learned potential took the relaxation's first steps, and DFT finished it. No distortion of lower symmetry was looked for, except any that an order of spins or orbitals brings, so the crystal may be unstable against one.", "The values with spin–orbit coupling rest on a further run, with no atom moved and the spins started along c. All the others leave it out. With Pa to Cm we haven't tested the coupling's effect on the formation energy against measurement, and it can differ much between functionals and between programs.", "The hull is built from a list of measured and predicted phases of these elements, in the same method. Most of those were relaxed by a learned potential and then loosely by DFT, which in a few left the potential's cell as it was.", "In our tests the cohesive energies of Th to Cm missed by up to 1 eV per atom.", "The density takes Pu's mass number as 244.", "A label such as Cd1 counts that element's sites, in the structure's order.", "Our list of phases has no other structure of this formula, so none was compared.", "A partly filled 5f shell has several states in r²SCAN, and a calculation can end in one that is up to 0.1 eV per atom above the lowest, with another gap and another ranking of the magnetic orders.", "The moments on plutonium are the spins alone, without the orbital moment, which opposes the spin and is usually as large or larger. The real moments on plutonium, and their order, may be quite different, or they may vanish.", "Plutonium has no stable isotope, so this crystal is radioactive.", "r²SCAN can choose the wrong magnetic order, or give one to a crystal that really has none."], "caution": "Some of these results are doubtful; see the notes after them.", "structure": {"cell": {"a": 5.529, "c": 14.338}, "sites": [["Mg", "3a", 0, 0, 0], ["Cd", "3a", 0, 0, 0.2237], ["Cd", "3a", 0, 0, 0.7255], ["Pu", "3a", 0, 0, 0.5029], ["O", "9b", 0.0069, 0.6131, 0.7579], ["O", "9b", 0.0147, 0.3975, 0.2581]], "relaxed_in": "r²SCAN", "before_relaxation": {"source": "a calculated one from the Alexandria database", "space_group": "R3", "cell": {"a": 5.589, "c": 14.54}, "sites": [["Mg", "3a", 0, 0, 0], ["Cd", "3a", 0, 0, 0.2232], ["Cd", "3a", 0, 0, 0.7243], ["Pu", "3a", 0, 0, 0.5031], ["O", "9b", 0.0056, 0.6117, 0.7584], ["O", "9b", 0.0143, 0.3987, 0.2576]]}}, "values": {"formation_energy_eV_per_atom": -2.148, "energy_above_hull_meV_per_atom": 27, "cohesive_energy_eV_per_atom": 4.56, "band_gap_eV": 0.93, "gap_is_direct": false, "least_direct_gap_eV": 0.95, "density_g_per_cm3": 7.73, "volume_Å3_per_atom": 12.65, "magnetic_order": "ferromagnetic", "kind_of_order_is_decided_in_this_method": false, "net_moment_μB_per_formula_unit": 2.0, "formation_energy_with_spin_orbit_eV_per_atom": -2.196, "band_gap_with_spin_orbit_eV": 1.36, "dimensions_of_bonding": 3, "is_polar": true, "nearest_neighbours_Å": {"Pu–O": 2.07, "Mg–O": 2.08, "Cd–O": 2.21}, "neighbours": {"Mg": "6 O (3 at 2.08 and 3 at 2.13 Å) [MgO₆ octahedron, angles 86 to 95°]", "Cd1": "6 O (3 at 2.21 and 3 at 2.53 Å)", "Cd2": "6 O (3 at 2.21 and 3 at 2.53 Å)", "Pu": "6 O (3 at 2.07 and 3 at 2.08 Å) [PuO₆ octahedron, angles 86 to 93°]", "O1": "1 Pu at 2.07 Å, 1 Mg at 2.13 Å and 2 Cd at 2.21 and 2.53 Å", "O2": "1 Mg at 2.08 Å, 1 Pu at 2.08 Å and 2 Cd at 2.21 and 2.53 Å"}, "shortest_distances_of_other_pairs_Å": {"Cd–Pu": 3.19, "Mg–Cd": 3.21, "Mg–Pu": 3.96, "Cd–Cd": 3.97}, "lowest_mixture_of_other_formulas": [{"formula": "CdPuO4", "space_group": "Cmmm", "share_of_atoms": 0.6, "formation_energy_eV_per_atom": -2.216, "structure_is_by_analogy": true}, {"formula": "CdO", "space_group": "Fm-3m", "share_of_atoms": 0.2, "formation_energy_eV_per_atom": -1.257, "structure_is_from": "the Materials Project"}, {"formula": "MgO", "space_group": "Fm-3m", "share_of_atoms": 0.2, "formation_energy_eV_per_atom": -2.973, "structure_is_from": "the Materials Project"}], "energy_above_that_mixture_meV_per_atom": 27}, "notes_on_the_results": {"notes": ["The lowest orders that were compared lie within 1 meV per magnetic atom of each other, so in this method the crystal would order only below about 10 K, if at all, unless other pairs of spins couple more strongly.", "Through its 6 O, Mg shares a face with 1 Cd, edges with 3 Cd, and corners with 3 Cd and 6 Pu. Through its 6 O, Cd1 shares a face with 1 Mg, edges with 3 Pu, and corners with 3 Mg and 6 Cd (Cd–O–Cd 114 to 115°). Through its 6 O, Cd2 shares a face with 1 Pu, edges with 3 Mg, and corners with 6 Cd (Cd–O–Cd 114 to 115°) and 3 Pu. Through its 6 O, Pu shares a face with 1 Cd, edges with 3 Cd, and corners with 6 Mg and 3 Cd.", "The formation energy is relative to hcp Mg, hcp Cd, distorted δ-Pu (not its usual form, antiferromagnetic in r²SCAN, unlike the real metal) and O₂ molecules.", "The magnetic order is undecided, since the lowest states are too close to rank with confidence.", "The band gap is indirect, from a point near k = (0.64, −0.33, 0.31) to a point near k = (0.26, 0.07, 1.29). Both edges of the gap belong to the majority spin. The least direct gap within one spin lies at a point near k = (0.61, −0.3, 0.8). r²SCAN puts the filled 5f levels of plutonium too high and the empty ones too low, so the real gap may be much wider than r²SCAN's, as it was by 1.5 to 2 eV in our tests of three dioxides. Here k is in the reciprocal axes of the conventional cell.", "The moments vanish in a run with spin–orbit coupling, so the magnetic order that is given may exist only without it."]}, "run_times": {"relaxation_and_ground_state": ["The learned potential PET-OMat, first guess at the structure, which DFT may not use (10 atoms): 10 s on 4 vCPUs (AMD EPYC).", "r²SCAN single point, 5 runs: from 8 s (10 atoms, 98 k-points, light settings) to 49 s (10 atoms, 4×4×4 k-mesh, spin-polarised) on 4 vCPUs (Intel Xeon), summing to 2.1 min.", "r²SCAN single point, 10 runs (spin-polarised): from 10 s (10 atoms, 4×4×4 k-mesh) to 54 s (20 atoms, 196 k-points) on 16 vCPUs, summing to 4.7 min.", "r²SCAN relaxation (10 atoms, 162 k-points, spin-polarised, 6 steps): 45 s on 16 vCPUs (Intel Xeon).", "r²SCAN single point with band energies, 2 runs (10 atoms, 392 k-points, spin-polarised): 39 s (bands at 176 k-points) and 40 s (bands at 45 k-points) on 16 vCPUs (Intel Xeon).", "r²SCAN single point with band energies (10 atoms, 98 k-points, bands at 16 k-points, spin-polarised): 42 s on 4 vCPUs (Intel Xeon).", "r²SCAN+SOC single point with band energies, 6 runs (10 atoms, 98 k-points): from 66 s (bands at 16 k-points) to 5.5 min (with a search for the band edges over many further k-points) on 16 vCPUs, summing to 18 min.", "Together these used 6.7 vCPU-hours."]}}